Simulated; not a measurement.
{"formula": "TaS2Br", "space_group": "Cmcm", "property": "effective masses", "method": {"name": "r²SCAN+rVV10 without spin–orbit coupling or phonons, as the bare bands' conductivity masses, averaged over each edge's carriers at 300 K", "program": "The DFT code and BoltzTraP2 26.3.1"}, "notes": ["The layers lie in the ac plane.", "A carrier's mass is the harmonic mean over directions.", "The distance to the next band is the least at one k-point, among the states within 0.1 eV of the edge."], "caution": "Some of these results are doubtful; see the notes after them.", "values": {"electron_mass_mₑ": 0.74, "electron_masses_by_direction_mₑ": {"along c": 0.3, "along a": 1.6, "along b": 16}, "electron_mass_within_layers_mₑ": 0.5, "electron_density_of_states_mass_mₑ": 1.9, "effective_density_of_conduction_states_at_300_K_per_cm3": 6.5e+19, "conduction_bottom_at": "Γ", "distance_to_the_next_conduction_band_eV": 0.13, "hole_mass_mₑ": 0.44, "hole_masses_by_direction_mₑ": {"along c": 0.19, "along b": 0.79, "along a": 2.4}, "hole_mass_within_layers_mₑ": 0.36, "hole_density_of_states_mass_mₑ": 0.69, "effective_density_of_valence_states_at_300_K_per_cm3": 1.4e+19, "valence_top_at": "Γ", "distance_to_the_next_valence_band_eV": 0.69}, "structure": {"cell": {"a": 3.415, "b": 12.758, "c": 7.625}, "sites": [["Ta", "4c", 0, 0.2391, 0.25], ["S", "8f", 0, 0.1659, 0.5715], ["Br", "4c", 0, 0.5759, 0.25]], "relaxed_in": "r²SCAN+rVV10", "starting_structure": "a calculated one from the Alexandria database"}, "ground_state": {"method": "r²SCAN+rVV10", "program": "dft", "energy_above_hull_meV_per_atom": 20, "magnetic_order": "none"}, "notes_on_the_results": {"notes": ["The gap of these bands, 0.63 eV, is well under HSE06's with spin–orbit coupling, 1.12, so a light band's mass is probably too light.", "The remaining notes are on the crystal's structure and ground state.", "At its size, the gap in r²SCAN+rVV10 is typically 20 to 40% too narrow, by our tests, and can be under half the real one."], "on_the_method": {"known_error": "These bands' gap is far from HSE06's, which our tests don't cover, and a light band's mass can then be off by a factor of two or more."}}, "run_times": {"this_property": ["r²SCAN+rVV10 single point with band energies, 2 runs (8 atoms, 144 k-points): 9 s (bands at 1 k-point) and 17 s (bands at 81 k-points) on 4 vCPUs (Intel Xeon).", "r²SCAN+rVV10 single point with band energies, 5 runs (8 atoms, 144 k-points): from 6 s (bands at 162 k-points) to 12 s (bands at 320 k-points) on 16 vCPUs (Intel Xeon), summing to 41 s.", "BoltzTraP2, band interpolation and Boltzmann transport (8 atoms, 4 bands, 672 irreducible k-points): 31 s on 4 vCPUs (Intel Xeon).", "Together these used 15 vCPU-minutes."]}}